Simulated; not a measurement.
{"formula": "Rb4Pa3US12", "space_group": "Im-3m", "property": "magnetic ground state among collinear orders", "method": {"name": "r²SCAN+rVV10", "program": "dft", "known_error": "On compounds of Ce, Yb and the actinides in our tests, it told rightly whether a magnet has a net moment or is an antiferromagnet in 29 of 41, and gave moments to 30 of 43 that have no magnetic order. Its competing phases and elements may have used any of our builds. Put on one zero, their energies agreed within 0.13 meV per atom in nine of ten, but about one magnetic run in fifty ended in another state."}, "notes": ["The moments are spins alone, and a site's is that within a sphere whose radius is about 0.4 of its atom's shortest bond.", "A label such as S2 counts that element's sites, in the structure's order.", "The values with spin–orbit coupling rest on a further run, with no atom moved and the spins started along c. All the others leave it out. A small change in an actinide's spin doesn't show that the coupling matters little.", "Few compounds of Pa have been made, so a missing competing phase is likelier than usual.", "A partly filled 5f shell has several states in r²SCAN, and a calculation can end in one that is up to 0.1 eV per atom above the lowest, with another gap and another ranking of the magnetic orders.", "The moments on uranium are the spins alone, without the orbital moment, which opposes the spin and is usually as large or larger. The real moments on uranium, and their order, may be quite different, or they may vanish.", "r²SCAN puts the filled 5f levels of uranium too high and the empty ones too low, so the real gap may be much wider than r²SCAN's.", "With spin–orbit coupling a gap in r²SCAN+rVV10 is usually too narrow, so it needn't be nearer the real one than the gap without."], "caution": "Some of these results are doubtful; see the notes after them.", "values": {"magnetic_order": "antiferromagnetic", "kind_of_order_is_decided_in_this_method": true, "net_moment_μB_per_formula_unit": 0.0, "site_moments_μB": {"U": [1.17, -1.17], "S2": [0.03, -0.03]}, "with_spin_orbit": {"sizes_of_spin_moments_μB": {"U": 1.07}}, "without_it_on_the_same_k_points": {"sizes_of_spin_moments_μB": {"U": 1.17}}, "list_of_orders": [{"order": "the ground state's order (spins opposed in half of the U–U pairs at 9.05 Å)", "energy_meV_per_magnetic_atom": -1.5}, {"order": "parallel spins", "energy_meV_per_magnetic_atom": 0}, {"order": "spins opposed in all of the U–U pairs at 9.05 Å", "energy_meV_per_magnetic_atom": 0.0}, {"order": "no moments", "energy_meV_per_magnetic_atom": 847}]}, "structure": {"cell": {"a": 10.45}, "sites": [["Rb", "8c", 0.25, 0.25, 0.25], ["Pa", "6b", 0, 0.5, 0.5], ["U", "2a", 0, 0, 0], ["S", "12d", 0.25, 0, 0.5], ["S", "12e", 0.249, 0, 0]], "relaxed_in": "r²SCAN+rVV10", "starting_structure": "a calculated one from the Alexandria database"}, "ground_state": {"method": "r²SCAN+rVV10", "program": "dft", "energy_above_hull_meV_per_atom": 1}, "notes_on_the_results": {"notes": ["By their coarse meshes of k-points, the list's energies can be several meV off.", "Spins are opposed in half of the U–U pairs at 9.05 Å and in 2/3 at 10.45 Å. The spins form alternating (110) layers, 7.4 Å apart. With its spins parallel, the net moment is 1.00 μB per formula unit, which counts the spin outside the spheres too. The spins lie 9.0 Å or more apart and hardly couple, so they would be paramagnetic at all but the lowest temperatures.", "This is the lowest state found from four collinear starts. The list's distances and energies, per U, are from rougher runs with fewer k-points, on the structure relaxed from parallel spins. With the full k-points, and relaxed only where that promised a gain, this state lies 1.5 meV per U below parallel spins. Relaxing this order promised next to no gain, so its structure is the one to which the parallel start relaxed. In the list, the state at +847 is a metal.", "The ground state's band edges weren't searched for again with spin–orbit coupling, so its gap with that may be too wide."]}}